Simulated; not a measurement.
{"material": "amorphous SiO₂/largely crystalline HfO₂ with an oxide layer of 75% Th and 25% Al", "family": "dipole layers between amorphous silica and largely crystalline hafnia", "design": {"dopant": "Th", "codopant": "Al", "share": 25}, "added_cations_1e14_per_cm2": {"Al": 1.81, "Th": 5.44}, "method": "Learned potentials made this structure. NEP89 quenched the two films, and PET-MAD relaxed them, and then, with every mass set to 25 u, melted the middle of the stack at 5000 K, held it at 3200 K for 4.5 ps, cooled it to 1400 K in 9 ps and then to 100 K, and relaxed it. r²SCAN at 500 eV (PAW, Γ point, dipole correction) then relaxed it for up to 12 steps, towards 0.12 eV/Å. Atoms tagged 0 stayed where the potentials put them, and those tagged 2 moved as one body. The undoped stacks' and crystalline oxides' values were calculated beforehand in the DFT code, with the same PAW files. A threshold shift is the vacuum step of a blank, which is the same stack with a layer of HfO₂, less this stack's.", "check_against_measurements": "This method missed its check: for six elements, differences between mean shifts were 0.32 V off, where 0.25 was allowed and predicting no change gives 0.44. That supports a large change's direction, and not its size. The other quantities are unchecked. Measured with Al alone, in other stacks: +40 mV for each 10¹⁴/cm² (Suarez-Segovia et al., IEEE Electron Device Letters), and +0.12 V for 0.56 nm of its oxide (Zheng et al., IEEE Transactions on Electron Devices, 2022). No measured shift was compared for Th.", "limits": "There is no silicon channel, gate metal or fixed charge, and the layer was put at the interface by hand. The potentials have no explicit long-range electrostatics. PET-MAD's energies favour large dipoles more than r²SCAN's do, so it probably exaggerates differences between layers. The slab's free faces can set its gap. The melt's height is fixed by an assumed volume for each oxide, which the added thickness mostly repeats.", "note": "This is one small glass. Its step scatters from glass to glass by 0.6 to 1.2 V, depending on the layer, so only the mean of many is a prediction. A state's shares are as the DFT code divides it among the atoms, and another division would give other shares.", "zero_of_the_shifts": "The blank only adds HfO₂ to HfO₂, which should shift nothing, yet its vacuum step lies 0.26 ± 0.05 V from that of the stack with no layer, for an unknown cause. So the zero of these shifts is unsure by about that much, and those from the blank were mostly more negative than the measured ones. This layer's mean shift is negative from the blank and positive from the stack with no layer, so the calculation doesn't show which way it moves a threshold.", "threshold_shift_of_all_cells_V": {"mean": -0.252, "standard_error": 0.064, "cells": 127, "mean_from_the_stack_with_no_layer": 0.019}, "r2SCAN": {"vacuum_step_hafnia_less_silica_eV": -1.579, "slab_gap_eV": 4.251, "highest_filled_state_shares": {"O": 0.94, "Si": 0.0, "Hf": 0.03, "Al": 0.02, "Th": 0.01}, "lowest_empty_state_shares": {"O": 0.4, "Si": 0.0, "Hf": 0.49, "Al": 0.0, "Th": 0.11}, "threshold_shift_V": 0.241, "largest_force_left_eV_per_angstrom": 0.065, "dopants": {"Al": {"effective_coordination_number": 3.93, "oxygen_bond_angstrom": 1.76, "share_of_its_oxygens_on_Si": 0.14, "share_of_its_oxygens_on_Hf": 0.57}, "Th": {"effective_coordination_number": 5.88, "oxygen_bond_angstrom": 2.35, "share_of_its_oxygens_on_Si": 0.41, "share_of_its_oxygens_on_Hf": 0.56}}, "Si_O_Si_bridges": 41, "oxygens_on_one_Si": 14, "O_O_bonds": 0}, "structure_from_the_learned_potentials": {"cell_angstrom": [10.5, 10.5, 30.0], "elements": "O Si O O O O Si O O O Si O O O Si O O Si O Si O Si O O O Si O Si Si O Si Si O O O O Si O O O O O Si O O O O O Si Si Si Si O O O O O O O O Si O O Si Si Si O O Si O Si O Hf O O O Hf Hf Hf O O O Hf Hf O O O Hf Hf O O Hf O O O O Hf O O Hf Hf Hf O O O O O O Hf O Hf O O O O O Hf O Hf Hf O Hf O Hf O O O O O O Hf O Hf O O O O O Hf Hf O O O O O Al Th Th O O O O O O O O O O Th Th O O Al O O Th Th", "tags": "10101111011001011011101010001011110111000010000100101010010000010110110022222221112212211212111112211222112221112121212121212121221122121211121111111111111111111111111", "positions_angstrom": [[6.573, 6.886, 17.563], [9.276, 6.598, 9.03], [0.137, 10.425, 12.659], [2.996, 5.014, 5.313], [6.994, 3.113, 10.868], [1.394, 5.887, 17.072], [9.496, 6.623, 11.96], [0.233, 1.47, 10.481], [1.563, 6.036, 7.044], [8.96, 6.097, 10.531], [10.021, 1.296, 11.938], [9.256, 2.443, 7.598], [2.486, 1.594, 9.038], [4.377, 10.37, 16.341], [8.118, 1.306, 7.487], [8.482, 1.083, 11.48], [5.019, 0.27, 13.653], [5.619, 5.34, 8.584], [1.726, 9.241, 10.795], [0.754, 9.034, 12.049], [8.351, 6.636, 13.048], [3.418, 9.474, 7.567], [3.017, 0.833, 11.504], [8.483, 7.932, 8.512], [4.353, 9.194, 11.608], [4.455, 5.193, 6.016], [5.246, 6.572, 5.654], [1.819, 4.564, 6.381], [5.561, 10.063, 12.269], [4.248, 5.209, 7.674], [5.449, 0.426, 15.214], [1.328, 2.466, 9.83], [10.311, 2.346, 13.135], [5.608, 4.514, 12.832], [0.328, 7.123, 8.977], [8.749, 5.817, 16.598], [1.125, 6.785, 13.794], [0.359, 5.955, 12.596], [0.644, 3.569, 8.885], [4.739, 2.2, 7.73], [10.146, 8.079, 6.603], [4.772, 8.794, 6.992], [3.202, 9.914, 10.712], [6.522, 4.073, 8.065], [7.016, 1.912, 6.453], [3.622, 9.763, 9.17], [6.17, 6.789, 8.112], [5.992, 0.64, 11.118], [5.922, 2.996, 6.974], [5.887, 7.631, 6.739], [7.216, 1.53, 10.54], [8.675, 8.676, 7.086], [6.822, 9.178, 12.669], [8.685, 10.321, 7.135], [1.969, 3.217, 11.104], [0.257, 4.085, 6.278], [2.465, 3.141, 6.902], [9.883, 8.222, 11.732], [2.119, 8.528, 7.42], [7.323, 1.287, 8.902], [10.026, 3.853, 7.731], [3.101, 0.407, 6.834], [5.366, 3.873, 5.714], [5.694, 4.006, 11.298], [0.922, 7.451, 7.483], [7.196, 6.1, 16.251], [4.481, 2.955, 11.169], [9.201, 5.213, 8.132], [3.153, 2.407, 11.866], [5.496, 5.208, 10.188], [3.167, 1.871, 7.582], [7.318, 8.254, 6.249], [9.715, 2.381, 23.157], [8.36, 9.385, 24.618], [3.109, 5.881, 24.627], [8.359, 5.881, 24.619], [9.728, 5.88, 23.15], [7.058, 4.128, 24.256], [9.727, 9.382, 23.149], [9.518, 6.141, 21.093], [5.815, 3.437, 18.328], [7.313, 9.411, 19.828], [1.813, 7.631, 24.257], [7.064, 7.632, 24.249], [1.779, 6.528, 20.365], [8.301, 0.645, 22.667], [5.91, 2.383, 24.685], [0.283, 2.32, 19.184], [7.775, 7.403, 20.47], [3.051, 4.124, 22.676], [9.443, 1.368, 16.044], [1.805, 0.633, 24.264], [4.124, 5.661, 16.565], [1.905, 9.178, 20.555], [4.226, 2.209, 20.99], [9.382, 0.763, 18.82], [8.33, 0.513, 20.554], [0.657, 2.381, 24.687], [5.58, 4.129, 22.872], [5.438, 1.878, 19.448], [2.246, 4.466, 20.666], [4.475, 5.882, 23.155], [0.332, 4.129, 22.874], [5.92, 5.886, 24.677], [1.488, 0.623, 18.672], [5.731, 7.528, 19.92], [3.064, 7.633, 22.673], [5.579, 0.635, 22.873], [4.463, 2.383, 23.164], [6.963, 1.906, 20.628], [2.801, 0.57, 20.531], [3.771, 8.251, 18.509], [5.921, 9.38, 24.679], [3.025, 2.663, 13.47], [5.59, 7.633, 22.861], [3.018, 4.262, 18.84], [7.058, 0.634, 24.256], [9.543, 2.298, 21.007], [4.475, 9.383, 23.157], [3.569, 7.811, 20.529], [3.101, 2.384, 24.645], [0.356, 7.923, 20.121], [8.302, 4.122, 22.668], [8.824, 4.264, 20.474], [0.668, 5.885, 24.681], [0.754, 8.633, 18.133], [3.109, 9.384, 24.629], [1.749, 2.363, 20.607], [0.331, 0.636, 22.874], [3.05, 0.645, 22.678], [2.723, 9.738, 17.4], [6.663, 0.882, 18.053], [1.806, 4.128, 24.263], [8.352, 2.383, 24.636], [5.705, 2.052, 15.441], [0.342, 7.632, 22.864], [9.184, 7.395, 18.957], [8.315, 7.634, 22.663], [10.208, 10.369, 17.218], [10.194, 7.112, 16.981], [7.212, 5.441, 20.101], [0.667, 9.379, 24.68], [0.348, 4.312, 19.862], [0.702, 3.049, 17.329], [8.732, 3.368, 18.666], [2.022, 4.237, 17.362], [7.639, 2.585, 16.908], [4.577, 4.095, 14.755], [0.032, 7.207, 14.949], [4.101, 0.384, 18.909], [6.821, 7.132, 15.097], [9.576, 9.255, 21.053], [1.369, 0.234, 16.074], [2.591, 8.292, 16.113], [4.09, 5.743, 20.937], [6.592, 4.599, 16.015], [9.152, 8.862, 16.48], [1.591, 8.218, 13.159], [1.054, 2.169, 14.99], [5.162, 5.528, 18.767], [4.329, 9.556, 21.129], [2.388, 5.983, 14.43], [2.741, 6.61, 16.073], [6.76, 10.033, 15.593], [2.734, 3.437, 15.939], [8.193, 8.534, 14.176], [5.976, 9.178, 17.985]]}, "structure_after_r2SCAN": {"cell_angstrom": [10.5, 10.5, 30.0], "elements": "O Si O O O O Si O O O Si O O O Si O O Si O Si O Si O O O Si O Si Si O Si Si O O O O Si O O O O O Si O O O O O Si Si Si Si O O O O O O O O Si O O Si Si Si O O Si O Si O Hf O O O Hf Hf Hf O O O Hf Hf O O O Hf Hf O O Hf O O O O Hf O O Hf Hf Hf O O O O O O Hf O Hf O O O O O Hf O Hf Hf O Hf O Hf O O O O O O Hf O Hf O O O O O Hf Hf O O O O O Al Th Th O O O O O O O O O O Th Th O O Al O O Th Th", "tags": "10101111011001011011101010001011110111000010000100101010010000010110110022222221112212211212111112211222112221112121212121212121221122121211121111111111111111111111111", "positions_angstrom": [[6.643, 6.703, 17.465], [9.276, 6.598, 9.03], [0.143, 10.401, 12.606], [2.996, 5.014, 5.313], [6.986, 3.046, 10.871], [1.423, 5.774, 16.916], [9.547, 6.513, 11.948], [0.199, 1.431, 10.406], [1.563, 6.036, 7.044], [8.964, 6.072, 10.515], [9.998, 1.252, 11.863], [9.256, 2.443, 7.598], [2.486, 1.594, 9.038], [4.36, 10.267, 16.182], [8.118, 1.306, 7.487], [8.456, 0.992, 11.456], [5.003, 0.164, 13.53], [5.619, 5.34, 8.584], [1.653, 9.216, 10.714], [0.739, 8.994, 12.011], [8.436, 6.43, 13.064], [3.418, 9.474, 7.567], [2.992, 0.773, 11.475], [8.483, 7.932, 8.512], [4.29, 9.088, 11.554], [4.455, 5.193, 6.016], [5.246, 6.572, 5.654], [1.819, 4.564, 6.381], [5.538, 9.933, 12.161], [4.248, 5.209, 7.674], [5.436, 0.321, 15.078], [1.31, 2.444, 9.811], [10.287, 2.343, 13.01], [5.618, 4.461, 12.776], [0.328, 7.123, 8.977], [8.788, 5.729, 16.322], [1.234, 6.737, 13.673], [0.476, 5.905, 12.468], [0.644, 3.569, 8.885], [4.739, 2.2, 7.73], [10.146, 8.079, 6.603], [4.772, 8.794, 6.992], [3.151, 9.854, 10.69], [6.522, 4.073, 8.065], [7.016, 1.912, 6.453], [3.622, 9.763, 9.17], [6.17, 6.789, 8.112], [5.968, 0.547, 11.05], [5.922, 2.996, 6.974], [5.887, 7.631, 6.739], [7.192, 1.467, 10.528], [8.675, 8.676, 7.086], [6.787, 9.018, 12.528], [8.685, 10.321, 7.135], [1.955, 3.169, 11.093], [0.257, 4.085, 6.278], [2.465, 3.141, 6.902], [9.856, 8.154, 11.8], [2.119, 8.528, 7.42], [7.323, 1.287, 8.902], [10.026, 3.853, 7.731], [3.101, 0.407, 6.834], [5.366, 3.873, 5.714], [5.688, 3.956, 11.252], [0.922, 7.451, 7.483], [7.21, 5.964, 16.099], [4.469, 2.913, 11.073], [9.201, 5.213, 8.132], [3.164, 2.348, 11.8], [5.499, 5.188, 10.18], [3.167, 1.871, 7.582], [7.318, 8.254, 6.249], [9.666, 2.254, 22.971], [8.312, 9.258, 24.431], [3.061, 5.754, 24.441], [8.311, 5.754, 24.433], [9.679, 5.753, 22.964], [7.01, 4.002, 24.07], [9.679, 9.255, 22.962], [9.499, 6.034, 20.915], [5.801, 3.243, 18.176], [7.326, 9.239, 19.598], [1.764, 7.504, 24.071], [7.016, 7.505, 24.062], [1.771, 6.406, 20.154], [8.253, 0.518, 22.481], [5.862, 2.256, 24.499], [0.236, 2.207, 19.0], [7.772, 7.265, 20.267], [3.003, 3.996, 22.49], [9.457, 1.249, 15.857], [1.757, 0.506, 24.078], [4.154, 5.574, 16.474], [1.889, 9.057, 20.353], [4.18, 2.096, 20.817], [9.296, 0.674, 18.594], [8.303, 0.361, 20.35], [0.609, 2.254, 24.5], [5.532, 4.002, 22.686], [5.375, 1.693, 19.279], [2.218, 4.342, 20.484], [4.427, 5.754, 22.968], [0.283, 4.002, 22.688], [5.871, 5.759, 24.491], [1.384, 0.505, 18.516], [5.708, 7.376, 19.755], [3.016, 7.506, 22.487], [5.531, 0.508, 22.686], [4.415, 2.256, 22.978], [6.899, 1.687, 20.456], [2.72, 0.459, 20.36], [3.789, 8.147, 18.321], [5.872, 9.253, 24.492], [3.062, 2.582, 13.4], [5.542, 7.506, 22.674], [3.01, 4.11, 18.681], [7.01, 0.507, 24.07], [9.495, 2.161, 20.818], [4.426, 9.256, 22.97], [3.577, 7.696, 20.325], [3.053, 2.257, 24.459], [0.354, 7.793, 19.938], [8.254, 3.995, 22.482], [8.826, 4.145, 20.292], [0.62, 5.758, 24.495], [0.747, 8.525, 17.947], [3.06, 9.257, 24.442], [1.69, 2.247, 20.443], [0.283, 0.509, 22.687], [3.002, 0.518, 22.492], [2.705, 9.636, 17.248], [6.599, 0.699, 17.896], [1.758, 4.001, 24.077], [8.303, 2.256, 24.45], [5.717, 1.933, 15.308], [0.294, 7.505, 22.678], [9.206, 7.232, 18.758], [8.266, 7.506, 22.477], [10.194, 10.242, 17.05], [10.221, 6.99, 16.806], [7.209, 5.298, 19.938], [0.619, 9.252, 24.494], [0.327, 4.201, 19.684], [0.682, 2.955, 17.17], [8.716, 3.26, 18.493], [2.009, 4.12, 17.221], [7.614, 2.391, 16.766], [4.572, 4.017, 14.67], [0.131, 7.119, 14.813], [3.979, 0.285, 18.732], [6.736, 7.025, 15.002], [9.553, 9.123, 20.865], [1.353, 0.11, 15.925], [2.62, 8.192, 15.961], [4.063, 5.611, 20.762], [6.615, 4.455, 15.912], [9.138, 8.736, 16.303], [1.659, 8.192, 13.061], [1.045, 2.051, 14.857], [5.197, 5.335, 18.638], [4.303, 9.442, 20.943], [2.498, 5.926, 14.291], [2.785, 6.52, 15.964], [6.752, 9.926, 15.44], [2.732, 3.336, 15.82], [8.162, 8.393, 14.056], [5.99, 8.998, 17.753]]}, "run_times": ["melt and quench of 2 cells with the learned potential PET-MAD, 64 runs (167 atoms): 3,600 to 5,682 s each on 4 vCPUs (AMD EPYC).", "r²SCAN relaxation, 127 runs (167 atoms): 162 to 1,112 s each on 16 vCPUs (AMD EPYC, Intel Xeon).", "HSE06 single point, 4 runs (167 atoms): 688 to 862 s each on 16 vCPUs (AMD EPYC, Intel Xeon)."]}